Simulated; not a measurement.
{"formula": "Bi2Se3", "space_group": "Pnma", "property": "self-trapping of a carrier as a small polaron", "of": {"carrier": "electron"}, "method": {"name": "r²SCAN+rVV10 supercell at one k-point, searched from several distortions in PBEsol, with the carrier's self-interaction avoided by taking its energy from an orbital of the distorted, neutral cell and its forces from a run with a twentieth of it", "program": "VASP 6.6.1, with our DFT code for the permittivities", "known_error": "In 34 cases in oxides and halides, of which only three were free holes, it agreed with measurement on whether a carrier traps itself."}, "notes": ["A starting distortion around a single atom was calculated for Bi, and for no other element.", "Only a few of the crystal's bonds and sites were distorted, so a trap elsewhere isn't ruled out.", "The values leave out spin–orbit coupling.", "The remaining notes are on the crystal's structure and ground state.", "A real form can lie above another if it is made at high pressure or temperature. DFT can also misrank two forms, as r²SCAN puts rutile above anatase, and hcp Co above bcc.", "Without spin–orbit coupling, the gap in r²SCAN+rVV10 of a compound of Pb, Bi or Po can be far wider than the real one, as it is in PbTe and Bi₂Te₃.", "With spin–orbit coupling a gap in r²SCAN+rVV10 is usually too narrow, so it needn't be nearer the real one than the gap without."], "caution": "The crystal's structure or ground state is in some doubt; see the notes after the results.", "values": {"trapping_energy_eV": 0.0}, "structure": {"cell": {"a": 11.963, "b": 4.121, "c": 11.541}, "sites": [["Bi", "4c", 0.0147, 0.25, 0.171], ["Bi", "4c", 0.3449, 0.25, 0.9614], ["Se", "4c", 0.0534, 0.25, 0.633], ["Se", "4c", 0.2161, 0.25, 0.3027], ["Se", "4c", 0.3745, 0.25, 0.5531]], "relaxed_in": "r²SCAN+rVV10", "starting_structure": "a measured one from the Crystallography Open Database"}, "ground_state": {"method": "r²SCAN+rVV10", "program": "our DFT code", "energy_above_hull_meV_per_atom": 11, "magnetic_order": "none"}, "notes_on_the_results": {"notes": ["The supercell has 60 atoms, and its images lie 11.5 Å apart. In that cell, at one mean-value k-point, away from Γ, VASP relaxed four starting distortions with PBEsol, in which none bound the electron, and then the likeliest of them with r²SCAN+rVV10. In r²SCAN+rVV10, at that k-point, the undistorted cell's lowest empty orbital is 70% on Bi and 30% on Se, counting only what lies within spheres about the atoms, which would miss much of it if it is s-like.", "No self-trapped electron was found. From the likeliest starting structure it spread too far to count as localised in both functionals, even when the forces that it exerts on the atoms were artificially increased. So the trapping energy is given as 0. A large polaron, wider than the cell, isn't ruled out.", "The remaining notes are on the crystal's structure and ground state.", "The crystal lies 11 meV per atom above another structure of this formula, a measured one (COD 9011965) in space group R-3m.", "The ground state's band edges weren't searched for again with spin–orbit coupling, so its gap with that may be too wide."]}, "run_times": {"this_property": ["Our DFT code, r²SCAN single point (20 atoms, 20 k-points): 21 s on 4 vCPUs (AMD EPYC).", "Our DFT code, r²SCAN single point (20 atoms, 84 k-points): 16 s on 16 vCPUs (AMD EPYC).", "Our DFT code, r²SCAN single point with band energies, 4 runs (20 atoms, 20 k-points): from 13 s (bands at 22 k-points) to 20 s (bands at 55 k-points) on 16 vCPUs (AMD EPYC), summing to 68 s.", "Our DFT code, r²SCAN DFPT Γ-point phonons, permittivity and Born charges with their ground state (20 atoms, 40 k-points, further k-points of its own for the field's response): 4.8 min on 16 vCPUs (AMD EPYC)."]}}